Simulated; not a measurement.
{"fragment": "NH3", "formula": "H3N", "covered_by": "O*, 12 in the cell, or 11.8 a nm²", "face": "Ru(0001)", "about": "Part of a network of reactions for the thermal atomic layer deposition of Ru on itself. The slab was cut from the crystal at rev-vdW-DF2's lattice (a = 2.711, c = 4.276 Å), and is 6.4 Å thick, with its lowest 50% of atoms held. In rev-vdW-DF2's tests of this slab with Cl, CO and an adatom, a finer k-mesh than the energies' moved an energy of adsorption by up to 0.01 eV (0.5%), a wider cell (where the site was the same) by 0.01 eV (0.6%), and more held layers by 0.07 eV (3.3%), where the percentages are of those energies' mean size.", "method": "Plane-wave PAW DFT in our DFT code. rev-vdW-DF2 made the structures and vibrations, from starts that learned potentials proposed, and r²SCAN+rVV10, optB88-vdW and RPBE are single points on those structures. optB88-vdW is close kin to rev-vdW-DF2, so their agreement shows little. RPBE has no dispersion, so it binds large fragments too weakly, to the slab and to each other. A star marks what is adsorbed. Energies are electronic, with no zero-point energy unless they say so. PET-MAD ran with D3 dispersion. The slab is Ru64, with its lowest 32 atoms held, in a cell of 1.02 nm² by 22.5 Å, with a dipole correction. Its k-mesh is 2×2 shifted for structures and 3×3 shifted for energies, which are extrapolated from a Gaussian smearing of 0.2 eV. Each energy had a search for lower electronic states. rev-vdW-DF2's also tested for a magnet, and the other methods have spin only where it found one. In a bond or a structure the slab's atoms are marked (s) and the layer's (l), and z is from the slab's highest atom under the layer alone. Atoms count as bonded within 1.22 times the sum of their covalent radii plus 0.1 Å, and hollows of different stacking aren't told apart. Wavenumbers are with the slab held still, so by the reduced mass the stretch of a bond to one of its atoms is too low, by up to about half where that atom is much the lighter. The layer is held still too, so the stretch of a heavy atom's bond to one of its light atoms can be several times too low. The layer's copies are spectators, and whatever the equation names is added to them. Every structure has that same count, which stay whole on the slab but are arranged anew, and its energy is taken against the layer alone, as its own search arranged it, which needn't be the lowest way. What is added can squeeze the spectators into the rest of a small cell, which can cost more than on a wide face at this coverage. Only a metal atom that is added, bare or in a complex, may bond to spectators, and not if one of its ligands is their like. Any other bond to one counts as another species, and so as another step. Whether such a layer would form, or last at a process's temperature, isn't tested here.", "the_layer_alone_in_rev-vdW-DF2": {"copies_by_their_bonds": {"O to 3 Ru": 12}}, "known_errors": ["Against 9 binding energies of H, O and small molecules on Ru, Rh and Ir, derived from measurements, the mean absolute error was 0.33 eV (29% of the mean size) in rev-vdW-DF2, 0.49 (43%) in r²SCAN+rVV10, 0.33 (29%) in optB88-vdW and 0.29 (25%) in RPBE. In rev-vdW-DF2, all of them were too strong. RPBE's error is mostly that of NH₃ and two alkanes, which it binds too weakly or not at all. In rev-vdW-DF2, 7 differences between them of over 0.2 eV (0.61 on average) were 25% off, and 100% had the right sign. So rev-vdW-DF2 missed our pass mark (0.2 eV and 25%, with differences under 50% off and 85% right in sign). Trends between faces are barely tested. No measured case had a halogen, a precursor or a large ligand, or was on Mo or a compound.", "That check is of clean faces. Among spectators only two values were checked, water's binding among O on Ru and CO's barrier to burning among O on Rh (with 0.44 of a layer, against the measured 0.5), and the mean absolute error was 0.18 eV (20% of the mean size) in rev-vdW-DF2, 0.33 (37%) in r²SCAN+rVV10, 0.18 (21%) in optB88-vdW and 0.27 (30%) in RPBE. These are too few for a pass.", "A lower arrangement may exist. A fragment that is no step's reactant has seldom had such a start.", "Of 161 random states and tops on covered faces, a search twice as long from another seed found one lower by over 0.1 eV for 29 (18%), by 1.12 eV at most, and only a higher one for 25. It found one for 1 of the 2 that had none.", "In 14 random cases with no spin in the narrower cells, VASP's r²SCAN+rVV10 gave the saddles' heights over their two ends within 0.008 eV of this program's on average (1.0% of their mean size), and 0.04 eV at worst."], "search": "The learned potential PET-MAD relaxed 56 starts, and then 32 changes to the lowest. Another learned potential relaxed the lowest again. DFT relaxed 4 of the proposed structures.", "reaction": "NH3(g) → NH3*", "its_energy_eV": {"covered": {"rev-vdW-DF2": -1.66, "r²SCAN+rVV10": -1.85, "optB88-vdW": -1.68, "RPBE": -1.07, "range": "0.78 eV, 50% of their mean size (0.19 eV without RPBE)", "signs": "agree"}, "clean": {"rev-vdW-DF2": -1.19, "r²SCAN+rVV10": -1.3, "optB88-vdW": -1.17, "RPBE": -0.64}}, "rise_from_the_clean_face_eV": {"rev-vdW-DF2": -0.48, "r²SCAN+rVV10": -0.54, "optB88-vdW": -0.52, "RPBE": -0.42, "range": "0.12 eV, 24% of their mean size (0.06 eV without RPBE)", "signs": "agree"}, "in_rev-vdW-DF2": {"bonded": "N to 1 Ru", "bonded_on_the_clean_face": "N to 1 Ru", "bonds_to_the_slab_Å": {"N1–Ru(s)": [2.18]}, "own_bonds_Å": {"N1–H2": 1.03, "N1–H3": 1.03, "N1–H4": 1.03}, "bader_charge_e": 0.23, "bader_charges_e": {"N1": -1.01, "H2": 0.41, "H3": 0.41, "H4": 0.41}, "work_function_eV": {"the_layer_alone": 6.48, "with_it": 5.66}, "wavenumbers_cm-1": "157 162 198 370 694 697 1222 1587 1589 3297 3397 3409", "to_the_nearest_spectators_Å": ["H2–O(l) 2.33", "H4–O(l) 2.34", "H3–O(l) 2.42"], "structure_Å": "N1 0.00 0.00 2.07; H2 0.84 -0.48 2.41; H3 -0.82 -0.47 2.47; H4 0.02 0.97 2.42; Ru(s) -0.07 -0.03 -0.11; O(l) 2.56 -1.46 1.18; O(l) 0.01 2.96 1.19; O(l) -2.62 -1.51 1.22"}, "run_times": ["a search for a fragment's layers with the learned potential PET-MAD (82 atoms): 707 s on 16 vCPUs (AMD EPYC).", "anneals by molecular dynamics, and relaxations with a learned potential, and not DFT (76 atoms): 113 s on one shared H100.", "relaxations with a learned potential, and not DFT, 2 runs (76 to 80 atoms): 1 s each on one shared H100.", "rev-vdW-DF2 relaxation of a slab in our DFT code, 8 runs (76 to 80 atoms): 34 to 164 s each on 16 vCPUs (AMD EPYC).", "rev-vdW-DF2 single point on a slab in our DFT code, with a search for lower electronic states, 3 runs (76 to 80 atoms): 17 to 233 s each on 16 vCPUs (AMD EPYC).", "a search for a fragment's poses with the learned potential PET-MAD (68 atoms): 71 s on 16 vCPUs (AMD EPYC).", "a search for a fragment's poses among spectators with the learned potential PET-MAD (80 atoms): 153 s on 16 vCPUs (AMD EPYC).", "r²SCAN+rVV10 single point on a slab in our DFT code, with a search for lower electronic states, 2 runs (76 to 80 atoms): 132 to 163 s each on 16 vCPUs (AMD EPYC).", "optB88-vdW single point on a slab in our DFT code, with a search for lower electronic states, 2 runs (76 to 80 atoms): 44 to 48 s each on 16 vCPUs (AMD EPYC).", "RPBE single point on a slab in our DFT code, with a search for lower electronic states, 2 runs (76 to 80 atoms): 33 to 46 s each on 16 vCPUs (AMD EPYC).", "rev-vdW-DF2 force constants of an adsorbate by finite differences in our DFT code (80 atoms): 271 s on 16 vCPUs (AMD EPYC)."]}